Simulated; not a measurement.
{"formula": "SiSeBr", "space_group": "P2/m", "property": "spin–orbit splittings at the band edges", "method": {"name": "r²SCAN with spin–orbit coupling", "program": "dft", "known_error": "In our tests on 11 semiconductors with no atom heavier than tellurium, r²SCAN's split-off energies were typically 5% under the measured ones (in Carrier and Wei, arXiv:cond-mat/0403409), while its gaps are usually too narrow, and its spin splittings have had only one test against measurement (Sakano et al., arXiv:1205.3005)."}, "notes": ["The bands, and so the gap, were made self-consistent with spin–orbit coupling, with no atom moved.", "The crystal has an inversion, which with time reversal keeps every level twofold, so no band's spins are split.", "Coordinates of k are in the reciprocal axes of the conventional cell.", "The remaining notes are on the crystal's structure and ground state.", "The gap in r²SCAN+rVV10 is typically 20 to 30% too narrow, by our tests."], "caution": "The crystal's structure or ground state is in some doubt; see the notes after the results.", "structure": {"cell": {"a": 6.745, "b": 3.543, "c": 7.561, "beta": 107.8}, "sites": [["Si", "2m", 0.0427, 0, 0.1615], ["Se", "2n", 0.2549, 0.5, 0.2883], ["Br", "2m", 0.2524, 0, 0.7693]], "relaxed_in": "r²SCAN+rVV10", "starting_structure": "a calculated one from the Alexandria database"}, "values": {"r²SCAN_gap_without_the_coupling_eV": 2.27, "r²SCAN_gap_with_the_coupling_eV": 2.26, "valence_top_at": "zone-boundary point k = (0, 0, 0.5)", "conduction_bottom_at": "zone-boundary point k = (0.5, 0.5, 0)", "valence_spin_splitting_meV": 0, "valence_spin_splitting_coefficient_α_eV_Å": 0, "conduction_spin_splitting_meV": 0, "conduction_spin_splitting_coefficient_α_eV_Å": 0}, "ground_state": {"method": "r²SCAN+rVV10", "program": "dft", "energy_above_hull_meV_per_atom": 25, "magnetic_order": "none"}, "notes_on_the_results": {"notes": ["Without the coupling, neither edge is a threefold level that lies clear of the other bands, so no split-off energy is given.", "The remaining notes are on the crystal's structure and ground state.", "The crystal's relaxation began in space group P-1 with 6 atoms in the primitive cell, and ended within 0.03 Å of the higher symmetry of space group P2/m.", "Started from a learned potential's guess instead, DFT relaxes the crystal into another form, with space group P2/m and 28.33 Å³ per atom, which is 3 meV per atom lower."]}, "run_times": {"this_property": ["r²SCAN single point, 2 runs (6 atoms): 9 s (60 k-points) and 26 s (240 k-points) on 4 vCPUs (Intel Xeon).", "r²SCAN single point with band energies (6 atoms, 60 k-points, bands at 200 k-points): 13 s on 16 vCPUs (Intel Xeon).", "r²SCAN single point with band energies (6 atoms, 60 k-points, bands at 59 k-points): 6 s on 4 vCPUs (Intel Xeon).", "r²SCAN+SOC single point with band energies (6 atoms, 60 k-points, with a search for the band edges over many further k-points): 10 s on 16 vCPUs (Intel Xeon).", "Together these used 8.9 vCPU-minutes."]}}